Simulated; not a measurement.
{"series": "A free film of polar orthorhombic (Pca2₁) HfO2 with (001) faces, 6 layers of cations thick, in a 1×2 cell, at its crystal's own lattice", "what_changes": "what cancels the polarisation's bound charge", "about": "These values are gathered from the members' own records, and the series may have further members that aren't given here. A pair of members is compared in the methods that have both. The methods disagree on it if two put it in opposite orders, each by more than any stated margin, and it's otherwise too close to tell if one is within that margin. Signs are counted likewise. A percentage is null where the mean size is within the margin. Agreement between methods doesn't show that they're right.", "quantities": [{"quantity": "the film's energy over the compound's usual crystal, against free HF and H2O at 0 K, in meV per cation", "methods_and_checks": ["Single points, in VASP unless another code is named, on r²SCAN+rVV10 structures that the learned potential PET-MAD searched, at 0 K with static nuclei. One-shot HSE06 is HSE06's energy and levels on r²SCAN+rVV10's orbitals, without self-consistency. It hasn't been checked against measurements. A search with twice the effort, from another seed, found a lower form, by over 0.02 J/m², in 3 of 34 films with an ending or moved ions that keep their phase. The largest gain was 0.09 J/m², or 8% of their mean surface energy. The records give the forms so found, but a film with no such start may have missed as much."], "members": [{"member": "1 × (F⁻ added on the polarisation's positive face and O replaced by F on its negative one)", "note": "Its faces have over 11 μC/cm² of uncancelled charge.", "r²SCAN+rVV10": 538.0, "r²SCAN": 481.2, "PBEsol": 456.6, "LDA": 506.1, "one-shot HSE06": 452.5, "HSE06": 451.4}, {"member": "3 × (F⁻ added on the polarisation's positive face and O replaced by F on its negative one)", "note": "A film that we count as having left this phase is 0.03 J/m² lower in r²SCAN+rVV10. Its faces have over 11 μC/cm² of uncancelled charge. It seems to have split into two opposed polar domains, so no shift is given.", "r²SCAN+rVV10": 250.1, "r²SCAN": 204.8, "PBEsol": 208.4, "LDA": 229.0, "one-shot HSE06": 203.2, "HSE06": 203.2}], "agreement": {"margin": 3.0, "all methods": {"on_each_member's_sign": {"agree": 2, "disagree": 0}, "on_each_pair's_order": {"agree": 1, "disagree": 0}}, "r²SCAN against r²SCAN+rVV10": {"on_each_member's_sign": {"agree": 2, "disagree": 0}, "on_each_pair's_order": {"agree": 1, "disagree": 0}, "mean_difference": -51.0, "mean_absolute_difference_as_percent_of_the_mean_size": 13.0, "mean_absolute_difference_in_changes_between_members_as_percent_of_their_mean_size": 4.0}, "PBEsol against r²SCAN+rVV10": {"on_each_member's_sign": {"agree": 2, "disagree": 0}, "on_each_pair's_order": {"agree": 1, "disagree": 0}, "mean_difference": -61.5, "mean_absolute_difference_as_percent_of_the_mean_size": 15.6, "mean_absolute_difference_in_changes_between_members_as_percent_of_their_mean_size": 13.8}, "LDA against r²SCAN+rVV10": {"on_each_member's_sign": {"agree": 2, "disagree": 0}, "on_each_pair's_order": {"agree": 1, "disagree": 0}, "mean_difference": -26.5, "mean_absolute_difference_as_percent_of_the_mean_size": 6.7, "mean_absolute_difference_in_changes_between_members_as_percent_of_their_mean_size": 3.8}, "one-shot HSE06 against r²SCAN+rVV10": {"on_each_member's_sign": {"agree": 2, "disagree": 0}, "on_each_pair's_order": {"agree": 1, "disagree": 0}, "mean_difference": -66.2, "mean_absolute_difference_as_percent_of_the_mean_size": 16.8, "mean_absolute_difference_in_changes_between_members_as_percent_of_their_mean_size": 13.4}, "HSE06 against r²SCAN+rVV10": {"on_each_member's_sign": {"agree": 2, "disagree": 0}, "on_each_pair's_order": {"agree": 1, "disagree": 0}, "mean_difference": -66.8, "mean_absolute_difference_as_percent_of_the_mean_size": 16.9, "mean_absolute_difference_in_changes_between_members_as_percent_of_their_mean_size": 13.8}}}, {"quantity": "the film's gap, in eV", "methods_and_checks": [{"for": ["1 × (F⁻ added on the polarisation's positive face and O replaced by F on its negative one)", "1 × (O²⁻ added on the polarisation's positive face and O²⁻ taken off on its negative one)", "3 × (F⁻ added on the polarisation's positive face and O replaced by F on its negative one)"], "about": "Single points, in VASP unless another code is named, on r²SCAN+rVV10 structures that the learned potential PET-MAD searched, at 0 K with static nuclei. One-shot HSE06 is HSE06's energy and levels on r²SCAN+rVV10's orbitals, without self-consistency. The crystals' ionisation energies in HSE06, one-shot or self-consistent, against 9 from photoemission on oxides and GaN: 7% off on average (our mark is 10%), and 3 are too large in size; the changes between them are 71% off (mark 50%), and 24 of 27 go the right way. This missed our marks. A search with twice the effort, from another seed, found a lower form, by over 0.02 J/m², in 3 of 34 films with an ending or moved ions that keep their phase. The largest gain was 0.09 J/m², or 8% of their mean surface energy. The records give the forms so found, but a film with no such start may have missed as much. One-shot gaps are wider than self-consistent ones by 10% in TiO2, 32% in CeO2, and within 5% of them in our other compounds that had both."}, {"for": ["1 × (OH⁻ added on the polarisation's positive face and H⁺ added on its negative one)", "2 × (OH⁻ added on the polarisation's positive face and H⁺ added on its negative one)", "3 × (OH⁻ added on the polarisation's positive face and H⁺ added on its negative one)"], "about": "Single points, in VASP unless another code is named, on r²SCAN+rVV10 structures that the learned potential PET-MAD searched, at 0 K with static nuclei. One-shot HSE06 is HSE06's energy and levels on r²SCAN+rVV10's orbitals, without self-consistency. The crystals' ionisation energies in HSE06, one-shot or self-consistent, against 9 from photoemission on oxides and GaN: 7% off on average (our mark is 10%), and 3 are too large in size; the changes between them are 71% off (mark 50%), and 24 of 27 go the right way. This missed our marks. A search with twice the effort, from another seed, found a lower form, by over 0.02 J/m², in 3 of 34 films with an ending or moved ions that keep their phase. The largest gain was 0.09 J/m², or 8% of their mean surface energy. The records give the forms so found, but a film with no such start may have missed as much. With hydrogen on the faces, the levels depend on which of several nearly tied arrangements is lowest. In 33 of our first 94 watered films with several forms, those within 0.1 eV of each other differed by over 0.5 eV in the vacuum's step, and by up to 1.9 eV, or 30% of an ionisation energy. One-shot gaps are wider than self-consistent ones by 10% in TiO2, 32% in CeO2, and within 5% of them in our other compounds that had both."}], "members": [{"member": "1 × (F⁻ added on the polarisation's positive face and O replaced by F on its negative one)", "note": "Its faces have over 11 μC/cm² of uncancelled charge.", "r²SCAN+rVV10": 4.31, "one-shot HSE06": 5.48, "HSE06": 5.31}, {"member": "1 × (OH⁻ added on the polarisation's positive face and H⁺ added on its negative one)", "note": "Its faces have over 11 μC/cm² of uncancelled charge.", "r²SCAN+rVV10": 4.3, "one-shot HSE06": 5.53, "HSE06": 5.4}, {"member": "1 × (O²⁻ added on the polarisation's positive face and O²⁻ taken off on its negative one)", "note": "A film that we count as having left this phase is 0.17 J/m² lower in r²SCAN+rVV10. Any faces with which it leaves its phase are passed over, so its faces needn't be those that it has at other thicknesses.", "r²SCAN+rVV10": 4.23, "one-shot HSE06": 5.37, "HSE06": 5.28}, {"member": "2 × (OH⁻ added on the polarisation's positive face and H⁺ added on its negative one)", "r²SCAN+rVV10": 4.19, "one-shot HSE06": 5.26, "HSE06": 5.07}, {"member": "3 × (F⁻ added on the polarisation's positive face and O replaced by F on its negative one)", "note": "A film that we count as having left this phase is 0.03 J/m² lower in r²SCAN+rVV10. Its faces have over 11 μC/cm² of uncancelled charge. It seems to have split into two opposed polar domains, so no shift is given.", "r²SCAN+rVV10": 4.51, "one-shot HSE06": 5.7, "HSE06": 5.57}, {"member": "3 × (OH⁻ added on the polarisation's positive face and H⁺ added on its negative one)", "note": "Its faces have over 11 μC/cm² of uncancelled charge. It seems to have split into two opposed polar domains, so no shift is given.", "r²SCAN+rVV10": 4.83, "one-shot HSE06": 6.08, "HSE06": 5.98}], "agreement": {"margin": 0.05, "all methods": {"on_each_member's_sign": {"agree": 6, "disagree": 0}, "on_each_pair's_order": {"agree": 12, "disagree": 0, "too_close_to_tell": 3}}, "one-shot HSE06 against r²SCAN+rVV10": {"on_each_member's_sign": {"agree": 6, "disagree": 0}, "on_each_pair's_order": {"agree": 13, "disagree": 0, "too_close_to_tell": 2}, "mean_difference": 1.18, "mean_absolute_difference_as_percent_of_the_mean_size": 26.7, "mean_absolute_difference_in_changes_between_members_as_percent_of_their_mean_size": 29.4}, "HSE06 against r²SCAN+rVV10": {"on_each_member's_sign": {"agree": 6, "disagree": 0}, "on_each_pair's_order": {"agree": 12, "disagree": 0, "too_close_to_tell": 3}, "mean_difference": 1.04, "mean_absolute_difference_as_percent_of_the_mean_size": 23.7, "mean_absolute_difference_in_changes_between_members_as_percent_of_their_mean_size": 41.0}}}, {"quantity": "the crystal's ionisation energy through the film's faces, as their mean, in eV", "methods_and_checks": [{"for": ["1 × (F⁻ added on the polarisation's positive face and O replaced by F on its negative one)", "1 × (O²⁻ added on the polarisation's positive face and O²⁻ taken off on its negative one)", "3 × (F⁻ added on the polarisation's positive face and O replaced by F on its negative one)"], "about": "Single points, in VASP unless another code is named, on r²SCAN+rVV10 structures that the learned potential PET-MAD searched, at 0 K with static nuclei. One-shot HSE06 is HSE06's energy and levels on r²SCAN+rVV10's orbitals, without self-consistency. The crystals' ionisation energies in HSE06, one-shot or self-consistent, against 9 from photoemission on oxides and GaN: 7% off on average (our mark is 10%), and 3 are too large in size; the changes between them are 71% off (mark 50%), and 24 of 27 go the right way. This missed our marks. A search with twice the effort, from another seed, found a lower form, by over 0.02 J/m², in 3 of 34 films with an ending or moved ions that keep their phase. The largest gain was 0.09 J/m², or 8% of their mean surface energy. The records give the forms so found, but a film with no such start may have missed as much. One-shot gaps are wider than self-consistent ones by 10% in TiO2, 32% in CeO2, and within 5% of them in our other compounds that had both."}, {"for": ["1 × (OH⁻ added on the polarisation's positive face and H⁺ added on its negative one)", "2 × (OH⁻ added on the polarisation's positive face and H⁺ added on its negative one)", "3 × (OH⁻ added on the polarisation's positive face and H⁺ added on its negative one)"], "about": "Single points, in VASP unless another code is named, on r²SCAN+rVV10 structures that the learned potential PET-MAD searched, at 0 K with static nuclei. One-shot HSE06 is HSE06's energy and levels on r²SCAN+rVV10's orbitals, without self-consistency. The crystals' ionisation energies in HSE06, one-shot or self-consistent, against 9 from photoemission on oxides and GaN: 7% off on average (our mark is 10%), and 3 are too large in size; the changes between them are 71% off (mark 50%), and 24 of 27 go the right way. This missed our marks. A search with twice the effort, from another seed, found a lower form, by over 0.02 J/m², in 3 of 34 films with an ending or moved ions that keep their phase. The largest gain was 0.09 J/m², or 8% of their mean surface energy. The records give the forms so found, but a film with no such start may have missed as much. With hydrogen on the faces, the levels depend on which of several nearly tied arrangements is lowest. In 33 of our first 94 watered films with several forms, those within 0.1 eV of each other differed by over 0.5 eV in the vacuum's step, and by up to 1.9 eV, or 30% of an ionisation energy. One-shot gaps are wider than self-consistent ones by 10% in TiO2, 32% in CeO2, and within 5% of them in our other compounds that had both."}], "members": [{"member": "1 × (F⁻ added on the polarisation's positive face and O replaced by F on its negative one)", "note": "Its faces have over 11 μC/cm² of uncancelled charge."}, {"member": "1 × (OH⁻ added on the polarisation's positive face and H⁺ added on its negative one)", "note": "Its faces have over 11 μC/cm² of uncancelled charge."}, {"member": "1 × (O²⁻ added on the polarisation's positive face and O²⁻ taken off on its negative one)", "note": "A film that we count as having left this phase is 0.17 J/m² lower in r²SCAN+rVV10. Any faces with which it leaves its phase are passed over, so its faces needn't be those that it has at other thicknesses.", "r²SCAN+rVV10": 7.9, "one-shot HSE06": 8.65, "HSE06": 8.67}, {"member": "2 × (OH⁻ added on the polarisation's positive face and H⁺ added on its negative one)", "r²SCAN+rVV10": 6.34, "one-shot HSE06": 7.09, "HSE06": 7.05}, {"member": "3 × (F⁻ added on the polarisation's positive face and O replaced by F on its negative one)", "note": "A film that we count as having left this phase is 0.03 J/m² lower in r²SCAN+rVV10. Its faces have over 11 μC/cm² of uncancelled charge. It seems to have split into two opposed polar domains, so no shift is given."}, {"member": "3 × (OH⁻ added on the polarisation's positive face and H⁺ added on its negative one)", "note": "Its faces have over 11 μC/cm² of uncancelled charge. It seems to have split into two opposed polar domains, so no shift is given."}], "agreement": {"margin": 0.05, "all methods": {"on_each_member's_sign": {"agree": 2, "disagree": 0}, "on_each_pair's_order": {"agree": 1, "disagree": 0}}, "one-shot HSE06 against r²SCAN+rVV10": {"on_each_member's_sign": {"agree": 2, "disagree": 0}, "on_each_pair's_order": {"agree": 1, "disagree": 0}, "mean_difference": 0.75, "mean_absolute_difference_as_percent_of_the_mean_size": 10.5, "mean_absolute_difference_in_changes_between_members_as_percent_of_their_mean_size": 0.0}, "HSE06 against r²SCAN+rVV10": {"on_each_member's_sign": {"agree": 2, "disagree": 0}, "on_each_pair's_order": {"agree": 1, "disagree": 0}, "mean_difference": 0.74, "mean_absolute_difference_as_percent_of_the_mean_size": 10.4, "mean_absolute_difference_in_changes_between_members_as_percent_of_their_mean_size": 3.8}}}, {"quantity": "the mean surface stress, in N/m", "methods_and_checks": ["Single points, in VASP unless another code is named, on r²SCAN+rVV10 structures that the learned potential PET-MAD searched, at 0 K with static nuclei. One-shot HSE06 is HSE06's energy and levels on r²SCAN+rVV10's orbitals, without self-consistency. It hasn't been checked against measurements. A search with twice the effort, from another seed, found a lower form, by over 0.02 J/m², in 3 of 34 films with an ending or moved ions that keep their phase. The largest gain was 0.09 J/m², or 8% of their mean surface energy. The records give the forms so found, but a film with no such start may have missed as much."], "members": [{"member": "1 × (F⁻ added on the polarisation's positive face and O replaced by F on its negative one)", "note": "Its faces have over 11 μC/cm² of uncancelled charge."}, {"member": "1 × (OH⁻ added on the polarisation's positive face and H⁺ added on its negative one)", "note": "Its faces have over 11 μC/cm² of uncancelled charge."}, {"member": "1 × (O²⁻ added on the polarisation's positive face and O²⁻ taken off on its negative one)", "note": "A film that we count as having left this phase is 0.17 J/m² lower in r²SCAN+rVV10. Any faces with which it leaves its phase are passed over, so its faces needn't be those that it has at other thicknesses.", "r²SCAN+rVV10": 0.72}, {"member": "2 × (OH⁻ added on the polarisation's positive face and H⁺ added on its negative one)", "r²SCAN+rVV10": 1.25}, {"member": "3 × (F⁻ added on the polarisation's positive face and O replaced by F on its negative one)", "note": "A film that we count as having left this phase is 0.03 J/m² lower in r²SCAN+rVV10. Its faces have over 11 μC/cm² of uncancelled charge. It seems to have split into two opposed polar domains, so no shift is given."}, {"member": "3 × (OH⁻ added on the polarisation's positive face and H⁺ added on its negative one)", "note": "Its faces have over 11 μC/cm² of uncancelled charge. It seems to have split into two opposed polar domains, so no shift is given."}]}, {"quantity": "the vacuum's level beside the polarisation's negative face, over that beside its positive one, in eV", "methods_and_checks": [{"for": ["1 × (F⁻ added on the polarisation's positive face and O replaced by F on its negative one)", "1 × (O²⁻ added on the polarisation's positive face and O²⁻ taken off on its negative one)", "3 × (F⁻ added on the polarisation's positive face and O replaced by F on its negative one)"], "about": "Single points, in VASP unless another code is named, on r²SCAN+rVV10 structures that the learned potential PET-MAD searched, at 0 K with static nuclei. One-shot HSE06 is HSE06's energy and levels on r²SCAN+rVV10's orbitals, without self-consistency. It hasn't been checked against measurements. A search with twice the effort, from another seed, found a lower form, by over 0.02 J/m², in 3 of 34 films with an ending or moved ions that keep their phase. The largest gain was 0.09 J/m², or 8% of their mean surface energy. The records give the forms so found, but a film with no such start may have missed as much."}, {"for": ["1 × (OH⁻ added on the polarisation's positive face and H⁺ added on its negative one)", "2 × (OH⁻ added on the polarisation's positive face and H⁺ added on its negative one)", "3 × (OH⁻ added on the polarisation's positive face and H⁺ added on its negative one)"], "about": "Single points, in VASP unless another code is named, on r²SCAN+rVV10 structures that the learned potential PET-MAD searched, at 0 K with static nuclei. One-shot HSE06 is HSE06's energy and levels on r²SCAN+rVV10's orbitals, without self-consistency. It hasn't been checked against measurements. A search with twice the effort, from another seed, found a lower form, by over 0.02 J/m², in 3 of 34 films with an ending or moved ions that keep their phase. The largest gain was 0.09 J/m², or 8% of their mean surface energy. The records give the forms so found, but a film with no such start may have missed as much. With hydrogen on the faces, the levels depend on which of several nearly tied arrangements is lowest. In 33 of our first 94 watered films with several forms, those within 0.1 eV of each other differed by over 0.5 eV in the vacuum's step, and by up to 1.9 eV, or 30% of an ionisation energy."}], "members": [{"member": "1 × (F⁻ added on the polarisation's positive face and O replaced by F on its negative one)", "note": "Its faces have over 11 μC/cm² of uncancelled charge.", "r²SCAN+rVV10": -0.44, "r²SCAN": -0.44, "PBEsol": -0.4, "LDA": -0.39}, {"member": "1 × (OH⁻ added on the polarisation's positive face and H⁺ added on its negative one)", "note": "Its faces have over 11 μC/cm² of uncancelled charge.", "r²SCAN+rVV10": -0.75, "r²SCAN": -0.75, "PBEsol": -0.73, "LDA": -0.73}, {"member": "1 × (O²⁻ added on the polarisation's positive face and O²⁻ taken off on its negative one)", "note": "A film that we count as having left this phase is 0.17 J/m² lower in r²SCAN+rVV10. Any faces with which it leaves its phase are passed over, so its faces needn't be those that it has at other thicknesses.", "r²SCAN+rVV10": 0.53, "r²SCAN": 0.52, "PBEsol": 0.48, "LDA": 0.49}, {"member": "2 × (OH⁻ added on the polarisation's positive face and H⁺ added on its negative one)", "r²SCAN+rVV10": -1.07, "r²SCAN": -1.07, "PBEsol": -1.03, "LDA": -1.05}, {"member": "3 × (F⁻ added on the polarisation's positive face and O replaced by F on its negative one)", "note": "A film that we count as having left this phase is 0.03 J/m² lower in r²SCAN+rVV10. Its faces have over 11 μC/cm² of uncancelled charge. It seems to have split into two opposed polar domains, so no shift is given.", "r²SCAN+rVV10": 0.14, "r²SCAN": 0.14, "PBEsol": 0.15, "LDA": 0.16}, {"member": "3 × (OH⁻ added on the polarisation's positive face and H⁺ added on its negative one)", "note": "Its faces have over 11 μC/cm² of uncancelled charge. It seems to have split into two opposed polar domains, so no shift is given.", "r²SCAN+rVV10": -0.57, "r²SCAN": -0.57, "PBEsol": -0.56, "LDA": -0.57}], "agreement": {"margin": 0.05, "all methods": {"on_each_member's_sign": {"agree": 6, "disagree": 0}, "on_each_pair's_order": {"agree": 15, "disagree": 0}}, "r²SCAN against r²SCAN+rVV10": {"on_each_member's_sign": {"agree": 6, "disagree": 0}, "on_each_pair's_order": {"agree": 15, "disagree": 0}, "mean_difference": -0.00167, "mean_absolute_difference_as_percent_of_the_mean_size": 0.3, "mean_absolute_difference_in_changes_between_members_as_percent_of_their_mean_size": 0.5}, "PBEsol against r²SCAN+rVV10": {"on_each_member's_sign": {"agree": 6, "disagree": 0}, "on_each_pair's_order": {"agree": 15, "disagree": 0}, "mean_difference": 0.0117, "mean_absolute_difference_as_percent_of_the_mean_size": 4.9, "mean_absolute_difference_in_changes_between_members_as_percent_of_their_mean_size": 5.1}, "LDA against r²SCAN+rVV10": {"on_each_member's_sign": {"agree": 6, "disagree": 0}, "on_each_pair's_order": {"agree": 15, "disagree": 0}, "mean_difference": 0.0117, "mean_absolute_difference_as_percent_of_the_mean_size": 4.3, "mean_absolute_difference_in_changes_between_members_as_percent_of_their_mean_size": 4.7}}}, {"quantity": "the polar shift in the film's middle, as a percentage of the crystal's", "methods_and_checks": [{"for": ["1 × (F⁻ added on the polarisation's positive face and O replaced by F on its negative one)", "1 × (O²⁻ added on the polarisation's positive face and O²⁻ taken off on its negative one)", "3 × (F⁻ added on the polarisation's positive face and O replaced by F on its negative one)"], "about": "Single points, in VASP unless another code is named, on r²SCAN+rVV10 structures that the learned potential PET-MAD searched, at 0 K with static nuclei. One-shot HSE06 is HSE06's energy and levels on r²SCAN+rVV10's orbitals, without self-consistency. It hasn't been checked against measurements. A search with twice the effort, from another seed, found a lower form, by over 0.02 J/m², in 3 of 34 films with an ending or moved ions that keep their phase. The largest gain was 0.09 J/m², or 8% of their mean surface energy. The records give the forms so found, but a film with no such start may have missed as much."}, {"for": ["1 × (OH⁻ added on the polarisation's positive face and H⁺ added on its negative one)", "2 × (OH⁻ added on the polarisation's positive face and H⁺ added on its negative one)", "3 × (OH⁻ added on the polarisation's positive face and H⁺ added on its negative one)"], "about": "Single points, in VASP unless another code is named, on r²SCAN+rVV10 structures that the learned potential PET-MAD searched, at 0 K with static nuclei. One-shot HSE06 is HSE06's energy and levels on r²SCAN+rVV10's orbitals, without self-consistency. It hasn't been checked against measurements. A search with twice the effort, from another seed, found a lower form, by over 0.02 J/m², in 3 of 34 films with an ending or moved ions that keep their phase. The largest gain was 0.09 J/m², or 8% of their mean surface energy. The records give the forms so found, but a film with no such start may have missed as much. With hydrogen on the faces, the levels depend on which of several nearly tied arrangements is lowest. In 33 of our first 94 watered films with several forms, those within 0.1 eV of each other differed by over 0.5 eV in the vacuum's step, and by up to 1.9 eV, or 30% of an ionisation energy."}], "members": [{"member": "1 × (F⁻ added on the polarisation's positive face and O replaced by F on its negative one)", "note": "Its faces have over 11 μC/cm² of uncancelled charge.", "r²SCAN+rVV10": 59.0}, {"member": "1 × (OH⁻ added on the polarisation's positive face and H⁺ added on its negative one)", "note": "Its faces have over 11 μC/cm² of uncancelled charge.", "r²SCAN+rVV10": 64.0}, {"member": "1 × (O²⁻ added on the polarisation's positive face and O²⁻ taken off on its negative one)", "note": "A film that we count as having left this phase is 0.17 J/m² lower in r²SCAN+rVV10. Any faces with which it leaves its phase are passed over, so its faces needn't be those that it has at other thicknesses.", "r²SCAN+rVV10": 111.0}, {"member": "2 × (OH⁻ added on the polarisation's positive face and H⁺ added on its negative one)", "r²SCAN+rVV10": 109.0}, {"member": "3 × (F⁻ added on the polarisation's positive face and O replaced by F on its negative one)", "note": "A film that we count as having left this phase is 0.03 J/m² lower in r²SCAN+rVV10. Its faces have over 11 μC/cm² of uncancelled charge. It seems to have split into two opposed polar domains, so no shift is given."}, {"member": "3 × (OH⁻ added on the polarisation's positive face and H⁺ added on its negative one)", "note": "Its faces have over 11 μC/cm² of uncancelled charge. It seems to have split into two opposed polar domains, so no shift is given."}]}, {"quantity": "the film's energy over the compound's usual crystal, against free H2O at 0 K, in meV per cation", "methods_and_checks": ["Single points, in VASP unless another code is named, on r²SCAN+rVV10 structures that the learned potential PET-MAD searched, at 0 K with static nuclei. One-shot HSE06 is HSE06's energy and levels on r²SCAN+rVV10's orbitals, without self-consistency. It hasn't been checked against measurements. A search with twice the effort, from another seed, found a lower form, by over 0.02 J/m², in 3 of 34 films with an ending or moved ions that keep their phase. The largest gain was 0.09 J/m², or 8% of their mean surface energy. The records give the forms so found, but a film with no such start may have missed as much."], "members": [{"member": "1 × (OH⁻ added on the polarisation's positive face and H⁺ added on its negative one)", "note": "Its faces have over 11 μC/cm² of uncancelled charge.", "r²SCAN+rVV10": 564.2, "r²SCAN": 509.4, "PBEsol": 479.0, "LDA": 524.6, "one-shot HSE06": 478.7, "HSE06": 477.4}, {"member": "2 × (OH⁻ added on the polarisation's positive face and H⁺ added on its negative one)", "r²SCAN+rVV10": 447.5, "r²SCAN": 408.2, "PBEsol": 384.5, "LDA": 406.8, "one-shot HSE06": 395.5, "HSE06": 394.8}, {"member": "3 × (OH⁻ added on the polarisation's positive face and H⁺ added on its negative one)", "note": "Its faces have over 11 μC/cm² of uncancelled charge. It seems to have split into two opposed polar domains, so no shift is given.", "r²SCAN+rVV10": 329.4, "r²SCAN": 292.1, "PBEsol": 273.6, "LDA": 282.3, "one-shot HSE06": 284.9, "HSE06": 284.3}], "agreement": {"margin": 3.0, "all methods": {"on_each_member's_sign": {"agree": 3, "disagree": 0}, "on_each_pair's_order": {"agree": 3, "disagree": 0}}, "r²SCAN against r²SCAN+rVV10": {"on_each_member's_sign": {"agree": 3, "disagree": 0}, "on_each_pair's_order": {"agree": 3, "disagree": 0}, "mean_difference": -43.8, "mean_absolute_difference_as_percent_of_the_mean_size": 9.8, "mean_absolute_difference_in_changes_between_members_as_percent_of_their_mean_size": 7.5}, "PBEsol against r²SCAN+rVV10": {"on_each_member's_sign": {"agree": 3, "disagree": 0}, "on_each_pair's_order": {"agree": 3, "disagree": 0}, "mean_difference": -68.0, "mean_absolute_difference_as_percent_of_the_mean_size": 15.2, "mean_absolute_difference_in_changes_between_members_as_percent_of_their_mean_size": 12.5}, "LDA against r²SCAN+rVV10": {"on_each_member's_sign": {"agree": 3, "disagree": 0}, "on_each_pair's_order": {"agree": 3, "disagree": 0}, "mean_difference": -42.5, "mean_absolute_difference_as_percent_of_the_mean_size": 9.5, "mean_absolute_difference_in_changes_between_members_as_percent_of_their_mean_size": 3.2}, "one-shot HSE06 against r²SCAN+rVV10": {"on_each_member's_sign": {"agree": 3, "disagree": 0}, "on_each_pair's_order": {"agree": 3, "disagree": 0}, "mean_difference": -60.7, "mean_absolute_difference_as_percent_of_the_mean_size": 13.6, "mean_absolute_difference_in_changes_between_members_as_percent_of_their_mean_size": 17.5}, "HSE06 against r²SCAN+rVV10": {"on_each_member's_sign": {"agree": 3, "disagree": 0}, "on_each_pair's_order": {"agree": 3, "disagree": 0}, "mean_difference": -61.5, "mean_absolute_difference_as_percent_of_the_mean_size": 13.8, "mean_absolute_difference_in_changes_between_members_as_percent_of_their_mean_size": 17.8}}}]}